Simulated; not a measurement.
{"formula": "YInO3", "space_group": "R-3c", "property": "orbital make-up of the electronic states", "method": {"name": "r²SCAN, with Löwdin's projections of the states", "program": "our DFT code", "known_error": "In our tests on 61 crystals, our DFT code and VASP agreed within 0.05 eV on a centre and 1 point on a share nine times in ten, but another choice of orbitals often changes a share by 10 to 60% of itself, and typically moves a centre by 0.1 eV, or by 0.3 for an early metal's d and 0.7 for a metal's p."}, "notes": ["Our DFT code projects the states on free atoms' orbitals, made orthogonal by Löwdin's method, and our own script averages over energy, so counts and shares are approximate.", "A shell's centre is the mean energy of the middle 80% of its filled states, over all its element's atoms, and its marks are the means around their 10% and 90% points. Its count includes its share of the bonds, so a formally empty shell has one too.", "What a shell has below the lowest energy that is counted, as in the 2s bands of N, O and F, is left out, so its count can be short.", "Energies are from the valence-band top, and states are counted down to −12 eV, or −17 for In 5s. A shell may have gaps between its marks, so its centre is a mean and needn't be a level. Weight in a distant band can pull a mark far out, and the centre too.", "The shares of the highest filled and the lowest empty state are means over any states that are degenerate with them. Those within 0.3 eV can differ, since a flatter band nearby can outweigh that state.", "The d shell of Y is wide enough to take in part of the neighbours' states, so its weight in the filled states can be too high.", "These states are calculated without spin–orbit coupling, which would split In 5p.", "The remaining notes are on the crystal's structure and ground state.", "The gap in r²SCAN is typically 20 to 30% too narrow, by our tests."], "caution": "Some of these results are doubtful; see the notes after them.", "values": {"filled_shells": {"Y 4d": {"electrons_per_atom": 1.2, "centre_eV": -2.32, "lower_mark_eV": -4.4, "upper_mark_eV": -1.0}, "In 5s": {"electrons_per_atom": 0.5, "centre_eV": -4.87, "lower_mark_eV": -6.4, "upper_mark_eV": -2.9}, "In 5p": {"electrons_per_atom": 0.7, "centre_eV": -2.98, "lower_mark_eV": -4.3, "upper_mark_eV": -1.6}, "O 2p": {"electrons_per_atom": 5.0, "centre_eV": -1.81, "lower_mark_eV": -4.0, "upper_mark_eV": -0.5}}, "shares_within_0.3_eV_of_the_valence_band_top_percent": {"O 2p": 92, "Y 4d": 1, "the rest": 6}, "shares_within_0.3_eV_of_the_conduction_band_bottom_percent": {"In 5s": 28, "O 2p": 13, "Y 4d": 2, "In 5p": 1, "the rest": 55}, "shares_of_the_highest_filled_state_percent": {"O 2p": 94, "the rest": 6}, "shares_of_the_lowest_empty_state_percent": {"In 5s": 28, "O 2p": 12, "Y 4d": 1, "the rest": 60}}, "structure": {"cell": {"a": 5.765, "c": 13.781}, "sites": [["Y", "6a", 0, 0, 0.25], ["In", "6b", 0, 0, 0], ["O", "18e", 0.3769, 0, 0.25]], "relaxed_in": "r²SCAN", "starting_structure": "a guess, made by putting other elements into a known structure and scaling its cell"}, "ground_state": {"method": "r²SCAN", "program": "our DFT code", "energy_above_hull_meV_per_atom": 161, "magnetic_order": "none"}, "notes_on_the_results": {"notes": ["The rest of the states lies in shells that aren't named, such as most elements' outer s, or in no orbital, as between the atoms. At the conduction-band bottom it is so large that the named shells are a poor description. Most metals' empty p shells aren't projected on, so their neighbours' counts and shares take in part of that weight.", "The remaining notes are on the crystal's structure and ground state.", "Another structure of this formula, a measured one (COD 4031663) in space group P6_3cm, lies 157 meV per atom below the crystal."]}, "run_times": {"this_property": ["Our DFT code, r²SCAN single point with density of states (10 atoms, 6×6×6 k-mesh, 12×12×12 k-mesh for the density of states): 9 s on 16 vCPUs (AMD EPYC)."]}}